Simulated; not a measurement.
{"formula": "Pd2N2F3", "space_group": "C2/m", "property": "Bader charges", "method": {"name": "r²SCAN+rVV10, with Bader's analysis of the density", "program": "our DFT code", "known_error": "In our tests on over 100 crystals, our DFT code's and VASP's mean charges of an element differed by 0.01 e in the median, and by about 0.3 e at most, in perchlorates, where our DFT code's match a calculation with all the electrons."}, "notes": ["A Bader charge is not an oxidation state: in a salt it's usually smaller, and in an alloy it also counts how the atoms share the space.", "Our own script averages the atoms' charges, and gives any maximum of the density on a bond between two like atoms of a non-metal or metalloid to those atoms.", "The remaining notes are on the crystal's structure and ground state.", "Without a U, the gap in r²SCAN+rVV10 of a compound with moments on an open d shell can be several times too narrow.", "r²SCAN+rVV10 can choose the wrong magnetic order, or give one to a crystal that really has none."], "caution": "The crystal's structure or ground state is in some doubt; see the notes after the results.", "structure": {"cell": {"a": 6.68, "b": 5.425, "c": 6.08, "beta": 106.27}, "sites": [["Pd", "4i", 0.2585, 0, 0.8833], ["N", "4i", 0.0663, 0, 0.5789], ["F", "2a", 0, 0, 0], ["F", "4i", 0.4612, 0, 0.2057]], "relaxed_in": "r²SCAN+rVV10", "starting_structure": "a calculated one from the Alexandria database"}, "values": {"mean_charges_e": {"Pd": 1.02, "N": -0.06, "F": -0.64}, "mean_basin_volumes_Å3": {"Pd": 16.6, "N": 14.2, "F": 14.3}}, "ground_state": {"method": "r²SCAN+rVV10", "program": "our DFT code", "energy_above_hull_meV_per_atom": 158, "magnetic_order": "antiferromagnetic"}, "notes_on_the_results": {"notes": ["The remaining notes are on the crystal's structure and ground state.", "The crystal's relaxation began in space group P-1 with 7 atoms in the primitive cell, and ended within 0.03 Å of the higher symmetry of space group C2/m.", "The crystal's strongest bonds, judged by their lengths, formed layers before its relaxation, and now form a three-dimensional network."]}, "run_times": {"this_property": ["Our DFT code, r²SCAN+rVV10 single point with Bader charges (14 atoms, 480 k-points, spin-polarised): 85 s on 16 vCPUs (AMD EPYC)."]}}